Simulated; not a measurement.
{"formula": "Sr(N3)2", "space_group": "Fddd", "property": "relaxed structure and ground state", "method": {"name": "PBE", "program": "dft", "in_general": "The crystal is relaxed with density functional theory in a plane-wave PAW code, using PBE, a GGA functional, with spin. DFT starts from a learned potential's guess (PET-MAD or PET-OMat) where that lies near the starting structure, and from the starting structure too where the guess goes far. A few collinear magnetic orders are tried wherever a moment survives, and the relaxation keeps the starting symmetry unless such an order lowers it. All this is at 0 K, for perfectly ordered crystals, without zero-point energy, spin–orbit coupling, a Hubbard U or long-range dispersion forces."}, "values": {"volume_Å3_per_atom": 15.57, "density_g_per_cm3": 2.62, "formation_energy_eV_per_atom": -0.157, "band_gap_eV": 3.68, "least_direct_gap_eV": 3.68, "magnetic_order": "none"}, "structure": {"origin_choice": 2, "cell": {"a": 6.173, "b": 11.639, "c": 12.135}, "sites": [["Sr", "8a", 0.125, 0.125, 0.125], ["N", "16g", 0.125, 0.125, 0.4989], ["N", "32h", 0.0243, 0.3116, 1.0001]], "relaxed_in": "PBE", "starting_structure": "a measured one from the Crystallography Open Database", "before_relaxation": {"space_group": "Fddd", "origin_choice": 2, "cell": {"a": 6.12, "b": 11.546, "c": 11.826}, "sites": [["Sr", "8a", 0.125, 0.125, 0.125], ["N", "16g", 0.125, 0.125, 0.4996], ["N", "32h", 0.0222, 0.3099, 0.9991]]}}, "measured": ["Measured at an unlisted temperature: a = 6.120 Å, b = 11.546 Å and c = 11.826 Å (Reckeweg and Simon, Zeitschrift für Naturforschung B 58, 1097, 2003; COD 7222771). The relaxed volume is 4.3% larger. In the measured cell, the relaxed fractional coordinates put every atom within 0.03 Å of its measured place."], "notes_on_the_results": {"notes": ["Relaxed Sr(N₃)₂: space group Fddd, 14 atoms in the primitive cell, 15.57 Å³ per atom, 2.62 g/cm³", "Neighbours: Sr has 8 N (4 at 2.72 and 4 at 2.75 Å) [SrN₈ square antiprism; 4 more N at 3.45 Å]. N1 has 2 N at 1.18 Å (179° apart). N2 has 1 N at 1.18 Å and 2 Sr at 2.72 and 2.75 Å.", "Formation energy: −0.157 eV per atom, from fcc Sr (space group Fm-3m) and N₂ molecules.", "Magnetism: no moments survive from a start with parallel spins.", "Band gap (PBE): 3.68 eV, direct, at Γ."]}, "run_times": {"this_calculation": ["PBE single point, 2 runs (14 atoms): 8 s (45 k-points, spin-polarised) and 9 s (192 k-points) on 4 vCPUs (AMD EPYC).", "PBE relaxation (14 atoms, 45 k-points, 7 steps): 6 s on 4 vCPUs (AMD EPYC).", "PBE single point with band energies, 2 runs (14 atoms, 45 k-points): 13 s (bands at 18 k-points) and 15 s (bands at 57 k-points) on 4 vCPUs (AMD EPYC).", "Together these used 3.4 vCPU-minutes."]}}